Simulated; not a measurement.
{"material": "amorphous Nb₆₆Ta₁₃Zn₈Te₁₃ oxide", "nominal_atomic_percent": {"Nb": 19.91, "O": 69.83, "Ta": 3.92, "Te": 3.92, "Zn": 2.41}, "how_its_cells_were_made": "The learned potential PET-MAD-S 1.6 cooled 6 melts of about 101 atoms (starting temperature 3300 to 3800 K) at 73 to 84 K/ps, with its pressure corrected to DFT's, to 45% of their starting temperature, and then to 300 K in a few ps. VASP, in r²SCAN+rVV10 without spin, then relaxed each glass's atoms and volume at 0 K. Springs kept the hot anions from pairing. So fast a quench leaves more disorder than a real glass has, and the composition may really crystallise or unmix.", "cells": 6, "density": {"method": "The volume that VASP's r²SCAN+rVV10 gave after the learned potential's quench.", "known_error": "It was 4% from the measured density (root mean square) in 45 oxide glasses and dense films.", "g_per_cm3": 4.97}, "thermal_conductivity": {"method": "Calculated by the harmonic theory of Allen and Feldman, in r²SCAN+rVV10 without spin, by our plane-wave PAW DFT code. That relaxed each cell's atoms again at its volume, to 0.003 eV/Å, and found its force constants by perturbation theory, at 500 eV and Γ. They were interpolated to 4×4×4 wavevectors, with the long-ranged forces of the Born charges. A mode's diffusivity sums its couplings to the others by the heat flux, and we gave that sum's delta function a Gaussian's standard deviation of 1 to 1.1 meV, which is four spacings of the lower half of the modes. The modes have Bose–Einstein statistics, and the structure is frozen at every temperature. Anharmonicity, the long free paths of sound waves, any electrons' heat and a film's interfaces are left out.", "known_error": "It usually reads low, and it failed its check on films. For about 55 bulk oxide glasses at room temperature, it gave a median 0.8 of the measured value, and 0.65 to 1.1 for eight in ten. About a quarter of those were measured as diffusivities, which we multiplied by our own heat capacities. For 19 oxide and nitride films the median was 0.8 too, but that range was 0.5 to 1.6, and it predicted the changes between one laboratory's films no better than assuming none. In–Zn and In–Ga–Zn oxides read 0.45 to 0.75, and no oxide of Hf or Zr could be checked. Other temperatures are nearly unchecked, and the cold values can be much lower still, as Si₃N₄'s was at 100 K.", "numerical_tests": "In tests on three to fourteen oxide cells each, other k-points, a higher cutoff or HSE06 moved the value at 300 K by under 2%. Twice the atoms moved Al₂O₃'s by 2%, and SiO₂'s by −1 ± 8%. VASP's force constants, with our own sum, agreed within 3% in two cells.", "cautions": ["Some of these results are doubtful; see the notes after them."], "at_300_k_w_per_m_k": 0.713, "its_standard_error_over_the_cells": 0.02, "by_cell_at_300_k_w_per_m_k": {"1": 0.663, "2": 0.667, "3": 0.694, "4": 0.736, "5": 0.766, "6": 0.753}, "thermal_diffusivity_at_300_k_mm2_per_s": 0.334, "by_temperature_w_per_m_k": {"100 K": 0.376, "150 K": 0.508, "200 K": 0.599, "250 K": 0.665, "300 K": 0.713, "400 K": 0.776, "500 K": 0.812, "600 K": 0.834}, "notes_on_the_results": {"cautions": ["In cell 5, some interpolated modes away from Γ are imaginary, and are left out."]}}, "minimum_thermal_conductivity": {"method": "Cahill and Pohl's formula, for comparison, with the speeds of sound from Voigt's averages of VASP's r²SCAN+rVV10 elastic constants. For those a learned potential proposed how the ions follow a strain.", "known_error": "For about 75 oxides and nitrides, the value at 300 K was a median 1.0 times the measured one, and 0.7 to 1.6 for eight in ten. Such cells' Young's moduli average about a fifth under the measured ones, so the speeds are probably a tenth low.", "longitudinal_and_transverse_speeds_km_per_s": [4.26, 2.4], "at_300_k_w_per_m_k": 0.78, "at_high_temperature_w_per_m_k": 0.85}, "thermodynamics": {"method": "Our harmonic sums over the same r²SCAN+rVV10 modes of our DFT code, at constant volume.", "known_error": "They weren't checked against measurements. They leave out anharmonicity, expansion, the glass transition and the configurational entropy.", "heat_capacity_j_per_g_k": {"100 K": 0.185, "150 K": 0.274, "200 K": 0.341, "250 K": 0.392, "300 K": 0.429, "400 K": 0.479, "500 K": 0.508, "600 K": 0.526}, "vibrational_entropy_at_300_k_j_per_k_and_mole_of_atoms": 20.4, "zero_point_energy_mev_per_atom": 70.0}, "vibrations": {"method": "Our sums over the same harmonic r²SCAN+rVV10 modes and Allen–Feldman diffusivities of our DFT code, with the cells pooled. A participation ratio is 1 where all atoms share a mode's energy equally.", "known_error": "They weren't checked against measurements. In four cells of various glasses, VASP's wavenumbers agreed within about 5 cm⁻¹ (root mean square). So small a cell describes the lowest band poorly, and overstates a localised mode's participation ratio.", "columns": ["per cent of the modes", "their mean diffusivity in mm²/s", "per cent of the conductivity at 300 K", "their mean participation ratio at Γ", "per cent of the infrared intensity at Γ, by the Born charges of every cell"], "by_wavenumber_per_cm": {"0 to 100": [10.6, 0.544, 22.9, 0.27, 1.5], "100 to 200": [17.5, 0.376, 25.2, 0.41, 6.9], "200 to 300": [17.9, 0.341, 21.7, 0.43, 13.7], "300 to 400": [14.5, 0.27, 12.5, 0.39, 12.6], "400 to 500": [12.0, 0.196, 6.5, 0.27, 12.7], "500 to 600": [7.5, 0.207, 3.6, 0.2, 19.1], "600 to 700": [7.9, 0.253, 3.8, 0.21, 20.5], "700 to 800": [4.0, 0.25, 1.5, 0.19, 7.8], "800 to 900": [4.7, 0.32, 1.8, 0.2, 3.5], "900 to 1000": [3.4, 0.171, 0.5, 0.13, 1.8], "1000 to 1100": [0.1, 0.007, 0.0, 0.04, 0.1]}}, "dielectric_response": {"method": "Perturbation theory in r²SCAN+rVV10 by our DFT code, on a shifted 2×2×2 mesh, with the ions' part from the harmonic modes at Γ. One soft mode can dominate that part in a cell, so these are medians over every cell.", "known_error": "These weren't themselves checked against measurements. In 356 oxide cells both constants were a median 2% above those of a method in VASP, whose static constant erred by about 25% against measured oxides. That one was 1.6 to 1.8 times too high for five of nine films with much La or Zr, and only 0.4 to 0.6 of the four highest measured constants, those of Nb₂O₅, SrTa₂O₆, LaLuO₃ and a bismuth borate.", "electronic_dielectric_constant": 4.44, "static_dielectric_constant": 28.0, "mean_born_charges_e": {"Nb": 6.14, "O": -2.44, "Ta": 6.68, "Te": 4.53, "Zn": 2.44}}, "run_times": ["r²SCAN+rVV10 relaxation, perturbation theory with a field and Allen–Feldman sums in our DFT code, 6 runs (100 to 102 atoms): 530 to 783 s each on 16 vCPUs (AMD EPYC)."]}